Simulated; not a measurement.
{"formula": "Ag2TeO3", "space_group": "C2/m", "property": "phonon spectrum", "method": {"name": "harmonic phonons by finite displacements in r²SCAN+rVV10", "program": "Our DFT code for the forces and phonopy 4.13 for the dynamical matrices, with our own scripts for the force constants, their interpolation and the sums", "known_error": "In our tests of r²SCAN, 11 of 136 crystals with a measured structure had an imaginary mode, and in 7 crystals whose lowest mode was at 20i to 73i cm⁻¹, VASP's lay within 9 cm⁻¹ of it. Those tests had phonopy's usual interpolation, and not this one, which hasn't been tested against measurement. It's least sure for the softest sound waves, which it can make too stiff or too soft, above all in layers, chains or molecules."}, "notes": ["The force constants are from frozen waves at 6 distinct wavevectors, on a superlattice that is at least 10 Å across.", "The LO–TO splitting is from Born charges and ε∞ found by perturbation theory in our DFT code with r²SCAN.", "The optical frequencies at Γ are without the shift of the longitudinal modes.", "The zone's boundary is listed only where a wave doubles the cell.", "A negative frequency is an imaginary one.", "Wavevectors q are in the reciprocal axes of the conventional cell. After ≡ comes the shortest equivalent one.", "The values leave out spin–orbit coupling.", "The remaining notes are on the crystal's structure and ground state.", "r²SCAN+rVV10 puts Cu's and Ag's filled d levels too high, so such a compound's gap is typically 0.8 to 1.5 eV too narrow, and can close."], "caution": "Some of these results are doubtful; see the notes after them.", "values": {"has_imaginary_modes": true, "most_imaginary_frequency_cm-1": -27, "most_imaginary_at": "Γ", "highest_frequency_cm-1": 737, "optical_frequencies_at_gamma_cm-1": [-27, 18, 62, 63, 68, 79, 80, 96, 113, 115, 121, 125, 136, 145, 170, 178, 192, 202, 211, 240, 249, 303, 305, 311, 316, 329, 364, 643, 650, 650, 677, 726, 730], "highest_longitudinal_frequency_at_gamma_cm-1": 736, "frequencies_at_zone_boundary_cm-1": {"q = (1, 0, 0) ≡ (0, 1, 0)": [-26, 18, 25, 30, 31, 65, 65, 78, 82, 94, 102, 111, 115, 116, 117, 143, 152, 162, 178, 183, 193, 229, 245, 246, 294, 303, 307, 319, 333, 365, 651, 660, 680, 701, 724, 725], "q = (0, 0, 1/2)": [-24, -17, 32, 32, 35, 52, 61, 62, 78, 79, 110, 112, 115, 120, 130, 133, 140, 169, 177, 195, 202, 209, 238, 259, 303, 305, 313, 314, 362, 366, 644, 650, 667, 675, 728, 734], "q = (1, 0, 1/2) ≡ (0, 1, 1/2)": [-6, 28, 33, 36, 43, 50, 66, 75, 76, 100, 106, 107, 116, 117, 123, 138, 150, 165, 175, 182, 194, 229, 247, 248, 295, 305, 306, 315, 350, 359, 653, 665, 675, 699, 720, 726], "q = (1/2, 1/2, 1/2)": [19, 33, 35, 41, 46, 57, 60, 60, 72, 78, 90, 93, 121, 125, 130, 136, 151, 152, 154, 169, 210, 215, 229, 248, 298, 311, 321, 327, 353, 364, 648, 666, 671, 689, 722, 732], "q = (1/2, 1/2, 0)": [25, 34, 37, 41, 52, 52, 58, 66, 78, 80, 89, 92, 110, 126, 131, 135, 147, 152, 157, 174, 210, 215, 231, 258, 298, 312, 318, 329, 335, 372, 647, 666, 683, 685, 718, 736]}, "dispersion_cm-1": {"(ζ, 0, 0)": {"ζ = 0": [-27, 0, 0, 0, 18, 62, 63, 68, 79, 80, 101, 113, 115, 121, 129, 136, 145, 175, 178, 192, 202, 211, 249, 265, 305, 306, 311, 316, 344, 364, 643, 650, 677, 683, 730, 732], "ζ = 1/2*": [-14, 20, 37, 38, 51, 54, 55, 62, 82, 83, 97, 111, 117, 121, 124, 136, 138, 151, 154, 178, 208, 214, 230, 258, 301, 315, 319, 322, 336, 374, 649, 668, 679, 683, 718, 736], "ζ = 1": [-26, 18, 25, 30, 31, 65, 65, 78, 82, 94, 102, 111, 115, 116, 117, 143, 152, 162, 178, 183, 193, 229, 245, 246, 294, 303, 307, 319, 333, 365, 651, 660, 680, 701, 724, 725]}, "(0, ζ, 0)": {"ζ = 0": [-27, 0, 0, 0, 18, 62, 68, 71, 79, 94, 96, 113, 119, 121, 125, 136, 145, 170, 178, 192, 210, 214, 240, 249, 303, 311, 313, 316, 329, 364, 643, 650, 677, 703, 726, 730], "ζ = 1/2*": [-25, 10, 16, 47, 54, 58, 62, 71, 78, 82, 92, 103, 107, 135, 135, 140, 145, 171, 180, 185, 196, 221, 244, 248, 298, 307, 310, 318, 332, 365, 646, 656, 678, 702, 725, 727], "ζ = 1": [-26, 18, 25, 30, 31, 65, 65, 78, 82, 94, 102, 111, 115, 116, 117, 143, 152, 162, 178, 183, 193, 229, 245, 246, 294, 303, 307, 319, 333, 365, 651, 660, 680, 701, 724, 725]}, "(0, 0, ζ)": {"ζ = 0": [-27, 0, 0, 0, 18, 62, 63, 68, 79, 80, 96, 113, 115, 121, 128, 136, 145, 170, 178, 192, 202, 211, 249, 250, 303, 305, 311, 316, 364, 365, 643, 650, 664, 677, 730, 733], "ζ = 1/4*": [-26, -14, 19, 24, 27, 62, 62, 63, 77, 79, 104, 112, 115, 121, 129, 135, 143, 170, 177, 193, 202, 210, 242, 256, 304, 304, 312, 315, 363, 366, 644, 650, 665, 676, 729, 733], "ζ = 1/2": [-24, -17, 32, 32, 35, 52, 61, 62, 78, 79, 110, 112, 115, 120, 130, 133, 140, 169, 177, 195, 202, 209, 238, 259, 303, 305, 313, 314, 362, 366, 644, 650, 667, 675, 728, 734]}}, "density_of_states": {"bin_width_cm-1": 40, "percent_of_modes": [8, 15, 11, 13, 7, 7, 4, 10, 4, 3, 0, 0, 0, 0, 0, 0, 8, 4, 5], "percent_imaginary": 2.3}, "mean_frequency_cm-1": null, "zero_point_energy_meV_per_atom": null, "vibrational_entropy_J_per_K_mol_atoms": null, "isochoric_heat_capacity_J_per_K_mol_atoms": null}, "structure": {"cell": {"a": 5.361, "b": 10.263, "c": 8.049, "beta": 92.75}, "sites": [["Ag", "8j", 0.2204, 0.1352, 0.1027], ["Te", "4i", 0.2634, 0, 0.6803], ["O", "4i", 0.0842, 0, 0.312], ["O", "8j", 0.1666, 0.3613, 0.1726]], "relaxed_in": "r²SCAN+rVV10", "starting_structure": "a calculated one from the Open Quantum Materials Database"}, "ground_state": {"method": "r²SCAN+rVV10", "program": "our DFT code", "energy_above_hull_meV_per_atom": 99, "magnetic_order": "none"}, "notes_on_the_results": {"notes": ["For the interpolation, each force constant, apart from the dipoles' part, which is summed by Ewald's method, is shared among its pair's periodic images, with weights that fall as the seventh power of their distance, and the shares are then adjusted to meet Born and Huang's conditions of rotational invariance and zero stress. That leaves the modes at the superlattice's own wavevectors as they were calculated.", "There are imaginary modes at 4 of the 6 wavevectors that were calculated. The lowest calculated mode is 27i cm⁻¹ at Γ. It has 87% of its kinetic energy on Ag. Ag moves furthest. So the crystal would distort at 0 K, unless zero-point motion prevents it. Heat can make such a structure stable, which harmonic phonons can't show.", "The sums over the modes don't count as values, since they need every mode to be real. With every imaginary mode, which is 2.3% of all, taken as a real one of the same size, the sums over the zone give a mean frequency of 246 cm⁻¹, a zero-point energy of 45.7 meV per atom, and at 298 K an entropy of 34.3 and a heat capacity of 21.3 J/(K·mol of atoms). The lowest gap in the spectrum runs from 275 to 294 cm⁻¹.", "The dispersion's lines are in the reciprocal axes of the conventional cell, and run from Γ up to the wave that doubles the primitive cell. A point with * is interpolated, which is least sure for the lowest branches, and can make a real mode imaginary, or an imaginary one real. At ζ = 0 the longitudinal modes have their shift for that direction.", "The remaining notes are on the crystal's structure and ground state.", "Another structure of this formula, a measured one (COD 1509697) in space group P2_1/c, lies 57 meV per atom below the crystal."]}, "run_times": {"this_property": ["Our DFT code, r²SCAN+rVV10 single point (12 atoms, 128 k-points): 25 s on 4 vCPUs (Intel Xeon).", "Our DFT code, r²SCAN+rVV10 single point, 89 runs: from 7 s (12 atoms, 128 k-points) to 75 s (24 atoms, 64 k-points) on 16 vCPUs, summing to 42 min.", "Our DFT code, r²SCAN DFPT permittivity and Born charges with their ground state (12 atoms, 75 k-points, further k-points of its own for the field's response): 12 s on 16 vCPUs (AMD EPYC).", "phonopy, phonon spectrum and thermal properties from given force constants (12 atoms): 5 s on 4 vCPUs (AMD EPYC).", "phonopy, phonon spectrum and thermal properties from given force constants (12 atoms): 35 s on 1 vCPU (Intel Xeon).", "phonopy, phonon density of states from given force constants (12 atoms): 13 s on 1 vCPU (Intel Xeon).", "phonopy, phonon dispersion from given force constants (12 atoms): 1 s on 1 vCPU (Intel Xeon).", "Together these used 11 vCPU-hours."]}}